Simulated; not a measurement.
{"formula": "Cs3CeSb2Te6", "space_group": "C2/m", "property": "relaxed structure and formation energy", "method": {"name": "r²SCAN+rVV10", "program": "dft", "known_error": "On compounds with a large volume per atom in our tests, it missed measured formation enthalpies by 0.06 eV per atom and volumes by 1.7% on average. Its competing phases and elements may have used any of our builds. Put on one zero, their energies agreed within 0.13 meV per atom in nine of ten, but about one magnetic run in fifty ended in another state."}, "notes": ["A learned potential took the relaxation's first steps, and DFT finished it. No distortion of lower symmetry was looked for, except any that an order of spins or orbitals brings, so the crystal may be unstable against one.", "The values with spin–orbit coupling rest on a further run, with no atom moved and the spins started along c. All the others leave it out.", "The hull is built from a list of measured and predicted phases of these elements, in the same method. Most of those were relaxed by a learned potential and then loosely by DFT, which in a few left the potential's cell as it was.", "A label such as Cs1 counts that element's sites, in the structure's order.", "The formation energy is relative to bcc Cs, fcc Ce, rhombohedral Sb and trigonal Te.", "Our list of phases has no other structure of this formula, so none was compared.", "r²SCAN leaves the 4f electron of trivalent Ce at the Fermi level, which can make an insulator a metal. A partly filled 4f shell has several states in r²SCAN, and a calculation can end in one that is up to 0.1 eV per atom above the lowest.", "Its gap is called direct or indirect in the zone of the magnetic cell, which is twice as large as the crystal's primitive cell and folds its bands.", "r²SCAN+rVV10 can choose the wrong magnetic order, or give one to a crystal that really has none.", "The moment on Ce is the spin alone, without the orbital moment, which opposes the spin and is usually larger."], "caution": "Some of these results are doubtful; see the notes after them.", "values": {"formation_energy_eV_per_atom": -0.965, "energy_above_hull_meV_per_atom": 23, "cohesive_energy_eV_per_atom": 3.24, "band_gap_eV": 1.0, "gap_is_direct": true, "least_direct_gap_eV": 1.0, "density_g_per_cm3": 5.34, "volume_Å3_per_atom": 40.08, "magnetic_order": "antiferromagnetic", "kind_of_order_is_decided_in_this_method": false, "net_moment_μB_per_formula_unit": 0.0, "formation_energy_with_spin_orbit_eV_per_atom": -0.957, "band_gap_with_spin_orbit_eV": 0.9, "dimensions_of_bonding": 3, "is_polar": false, "nearest_neighbours_Å": {"Sb–Te": 3.1, "Ce–Te": 3.2, "Cs–Te": 3.75}, "neighbours": {"Cs1": "6 Te (2 at 3.75 and 4 at 3.82 Å)", "Cs2": "6 Te (2 at 3.77, 2 at 3.80 and 2 at 3.83 Å)", "Ce": "6 Te (2 at 3.20 and 4 at 3.21 Å) [CeTe₆ octahedron, angles 85 to 95°]", "Sb": "6 Te (2 at 3.10 and 4 at 3.11 Å) [SbTe₆ octahedron, angles 85 to 93°]", "Te1": "2 Sb at 3.10 Å, 1 Ce at 3.20 Å and 3 Cs (1 at 3.75 and 2 at 3.80 Å)", "Te2": "2 Sb at 3.11 Å, 1 Ce at 3.21 Å and 3 Cs (1 at 3.77, 1 at 3.82 and 1 at 3.83 Å)"}, "lowest_mixture_of_other_formulas": [{"formula": "CsSbTe2", "space_group": "P2_1/c", "share_of_atoms": 0.667, "formation_energy_eV_per_atom": -0.643, "structure_is_by_analogy": true}, {"formula": "CsCeTe2", "space_group": "R-3m", "share_of_atoms": 0.333, "formation_energy_eV_per_atom": -1.679, "structure_is_by_analogy": true}], "energy_above_that_mixture_meV_per_atom": 23}, "structure": {"cell": {"a": 7.923, "b": 13.723, "c": 9.234, "beta": 106.64}, "sites": [["Cs", "2a", 0, 0, 0], ["Cs", "4g", 0, 0.3372, 0], ["Ce", "2d", 0, 0.5, 0.5], ["Sb", "4h", 0, 0.167, 0.5], ["Te", "4i", 0.2196, 0, 0.6903], ["Te", "8j", 0.2362, 0.3281, 0.6923]], "relaxed_in": "r²SCAN+rVV10", "before_relaxation": {"source": "a calculated one from the Alexandria database", "space_group": "C2/m", "cell": {"a": 8.054, "b": 13.949, "c": 9.282, "beta": 106.84}, "sites": [["Cs", "2a", 0, 0, 0], ["Cs", "4g", 0, 0.3349, 0], ["Ce", "2d", 0, 0.5, 0.5], ["Sb", "4h", 0, 0.1667, 0.5], ["Te", "4i", 0.2211, 0, 0.6882], ["Te", "8j", 0.2339, 0.3292, 0.6889]]}}, "notes_on_the_results": {"notes": ["Through its 6 Te, Ce shares edges with 6 Sb. Through its 6 Te, Sb shares edges with 3 Ce and 3 Sb. That count leaves out Cs.", "The magnetic order is undecided, since the states that were compared may fill their orbitals differently.", "Beside the open 4f shell of trivalent Ce, the gap in r²SCAN+rVV10 usually opens at the 4f levels, and one of this size was typically a third of HSE06's in our tests."]}, "run_times": {"relaxation_and_ground_state": ["The learned potential PET-MAD, first guess at the structure, which DFT may not use (12 atoms): 17 s on 4 vCPUs (AMD EPYC).", "r²SCAN+rVV10 single point, 2 runs (12 atoms, spin-polarised): 2.5 min (3×3×3 k-mesh) and 7.5 min (24 k-points, light settings) on 4 vCPUs (Intel Xeon).", "r²SCAN+rVV10 single point, 8 runs (spin-polarised): from 60 s (12 atoms, 30 k-points, light settings) to 9.7 min (12 atoms, 128 k-points) on 16 vCPUs (Intel Xeon), summing to 34 min.", "r²SCAN+rVV10 relaxation, 2 runs (12 atoms, spin-polarised): 4.2 min (100 k-points, 3 steps) and 7.3 min (45 k-points, 7 steps) on 16 vCPUs (Intel Xeon).", "r²SCAN+rVV10 single point (12 atoms, 24 k-points, light settings): 15 s on 4 vCPUs (Intel Xeon).", "r²SCAN+rVV10 single point, 2 runs (24 atoms, 18 k-points, spin-polarised, light settings): 34 to 46 s each on 16 vCPUs (Intel Xeon).", "r²SCAN+rVV10 relaxation (24 atoms, 48 k-points, spin-polarised, 2 steps): 1.7 min on 16 vCPUs (Intel Xeon).", "r²SCAN+rVV10 single point with band energies, 3 runs (24 atoms, spin-polarised): from 69 s (18 k-points, bands at 14 k-points) to 8.9 min (48 k-points, bands at 117 k-points) on 16 vCPUs (Intel Xeon), summing to 14 min.", "r²SCAN+rVV10+SOC single point with band energies (24 atoms, 18 k-points, bands at 14 k-points): 3.6 min on 16 vCPUs (Intel Xeon).", "Together these used 18 vCPU-hours."]}}